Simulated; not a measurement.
{"formula": "EuCO2Cl", "space_group": "C2/m", "property": "band gap", "method": {"name": "HSE06, without phonons or spin–orbit coupling", "program": "our DFT code", "known_error": "In our tests on three rock-salt chalcogenides of divalent europium, HSE06's gap was 1 to 1.5 eV narrower than the measured one, and we have no test on its other compounds."}, "notes": ["The least direct gap is taken within one spin.", "With divalent europium this gap depends on the code: VASP's is usually about 0.3 eV narrower than our DFT code's.", "HSE06's band edges were sought on its k-mesh, at points where the ground state's bands lie at or near their edges, and where its own levels pointed to a narrower gap. So a place that symmetry doesn't fix is usually taken from those bands, and is only rough.", "HSE06 with spin–orbit coupling isn't set up here for magnets.", "Coordinates of k are in the reciprocal axes of the conventional cell.", "The remaining notes are on the crystal's structure and ground state.", "r²SCAN can make the volume of a compound of divalent Eu 5% too small.", "r²SCAN puts europium's filled 4f states too high, so the real gap may be much wider than r²SCAN's.", "r²SCAN can choose the wrong magnetic order, or give one to a crystal that really has none."], "caution": "The crystal's structure or ground state is in some doubt; see the notes after the results.", "values": {"band_gap_eV": 1.09, "gap_type": "indirect, but nearly direct", "valence_top_at": "near k = (0.83, 0, −0.5)", "conduction_bottom_at": "Γ", "least_direct_gap_eV": 1.1, "least_direct_gap_at": "zone-boundary point k = (0, 0, 0.5)", "band_gap_with_spin_orbit_eV": null}, "structure": {"cell": {"a": 5.947, "b": 5.815, "c": 9.023, "beta": 95.07}, "sites": [["Eu", "4i", 0.1981, 0, 0.2716], ["C", "4g", 0, 0.3706, 0], ["O", "8j", 0.0555, 0.2688, 0.8841], ["Cl", "4i", 0.2643, 0, 0.6073]], "relaxed_in": "r²SCAN", "starting_structure": "a calculated one, made by putting other elements into a structure from the Materials Project or the Crystallography Open Database and relaxing it with the learned potential PET-OMat"}, "ground_state": {"method": "r²SCAN", "program": "our DFT code", "energy_above_hull_meV_per_atom": 48, "band_gap_eV": 0.14, "magnetic_order": "ferromagnetic", "kind_of_order_is_decided_in_this_method": false}, "notes_on_the_results": {"notes": ["Both edges belong to the majority spin.", "The remaining notes are on the crystal's structure and ground state.", "Going by its formulas, the lowest mixture of competing phases holds more trivalent Eu than the crystal does. r²SCAN binds that ion too weakly, and so puts the crystal too low against that mixture.", "The magnetic order is undecided, since the lowest states are too close to rank with confidence."]}, "run_times": {"this_property": ["Our DFT code, HSE06 single point with band energies (10 atoms, 48 k-points, bands at 7 k-points, spin-polarised): 26 s on 16 vCPUs (Intel Xeon)."]}}